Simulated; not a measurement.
{"formula": "Cu6Au5Si", "space_group": "Immm", "property": "plasma frequency and Fermi velocity", "method": {"name": "r²SCAN", "program": "The DFT code and BoltzTraP2 26.3.1", "known_error": "In our tests on 28 metals, its plasma frequencies missed the measured ones by 13% in the median and were mostly too high, most of all in the magnets Fe and FeSn, at 1.7 and 2.6 times the measured."}, "notes": ["BoltzTraP2 interpolated the bands from 1331 irreducible k-points. The sums over the Fermi surface are at 300 K, without spin–orbit coupling. The plasma frequency is Drude's, unscreened. All electrons are taken to have one mean free path λ, which isn't calculated. Correlations that make electrons heavier are left out."], "values": {"plasma_frequency_eV": 5.99, "rms_fermi_velocity_1e5_m_per_s": 8.51, "resistivity_times_mean_free_path_1e-16_ohm_m2": 12.3, "lowest_plasma_frequency_eV": 5.13, "highest_plasma_frequency_eV": 6.46, "resistivity_times_mean_free_path_along_best_axis_1e-16_ohm_m2": 10.4, "resistivity_times_mean_free_path_along_worst_axis_1e-16_ohm_m2": 16.7}, "structure": {"cell": {"a": 4.305, "b": 6.145, "c": 12.867}, "sites": [["Cu", "4g", 0, 0.2921, 0], ["Cu", "8l", 0, 0.2239, 0.3471], ["Au", "2b", 0, 0.5, 0.5], ["Au", "4i", 0, 0, 0.1589], ["Au", "4j", 0.5, 0, 0.3106], ["Si", "2c", 0.5, 0.5, 0]], "relaxed_in": "r²SCAN", "starting_structure": "a calculated one from the Alexandria database"}, "ground_state": {"method": "r²SCAN", "program": "dft", "energy_above_hull_meV_per_atom": 34, "magnetic_order": "none"}, "notes_on_the_results": {"notes": ["The plasma frequency is 6.46 eV along a, 6.28 along b and 5.13 along c, with a root mean square of 5.99. On their own k-mesh, these sums have 0.27 states per eV and atom at the Fermi level.", "The resistivity times λ is 10.4 × 10⁻¹⁶ Ω m² along a, 11.5 along b and 16.7 along c, with a harmonic mean of 12.3."]}, "run_times": {"this_property": ["r²SCAN single point with band energies, 8 runs (12 atoms, 243 k-points): from 12 s (bands at 77 k-points) to 28 s (bands at 320 k-points) on 16 vCPUs (AMD EPYC), summing to 2.8 min.", "BoltzTraP2, band interpolation and Boltzmann transport, 4 runs (12 atoms, 7 bands): from 14 s (77 irreducible k-points) to 25 s (1,331 irreducible k-points) on 4 vCPUs (Intel Xeon), summing to 78 s.", "Together these used 50 vCPU-minutes."]}}